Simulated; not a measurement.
{"film": "Mo5Si3", "face": "Mo₅Si₃(110)", "precursor": "Mo(N(CH3)2)4", "co_reactants": ["SiH4"], "about": "A calculated cycle of thermal atomic layer deposition (ALD), in growth on one face of the film itself, so it says nothing of nucleation on another material. Its values are calculated, and use a measurement only where they say so. The precursor and the process may never have been tried, and volatility wasn't calculated. * marks an adsorbed species, (g) a gas and (s) a solid. Formulas show which atoms are joined, and no multiple bonds.", "caveat": "In rev-vdW-DF2's tests of this slab with Cl, CO and an adatom, a finer k-mesh than the energies' moved an energy of adsorption by up to 0.01 eV (0.7%), a wider cell (where the site was the same) by 0.010 eV (0.5%), and more held layers by 0.11 eV (5.8%), where the percentages are of those energies' mean size.", "series": ["Thermal ALD on Mo₅Si₃(110) with SiH4, in which the metal's precursor changes", "Thermal ALD on Mo₅Si₃(110) from Mo(N(CH3)2)4, in which the co-reactant changes", "Thermal ALD from Mo(N(CH3)2)4 and SiH4, in which the film or its face changes"], "method": {"slab": "The slab was cut from the crystal at rev-vdW-DF2's lattice (a = 9.661, c = 4.905 Å), and is 6.8 Å thick, with its lowest 39% of atoms held and Si outermost. In rev-vdW-DF2 it had the lowest surface energy of 18 endings of 3 low-index faces that aren't polar, each in its smallest cell, at chemical potentials midway between those of the film's equilibria with its two neighbouring solids.", "dft": "Plane-wave PAW DFT in our DFT code. Each adsorbed fragment and each step was calculated alone on a slab about 11 to 14 Å wide. Learned potentials proposed poses and paths, and rev-vdW-DF2 gave the structures and the adsorbates' harmonic vibrations. r²SCAN+rVV10, optB88-vdW and RPBE are single points on those. optB88-vdW is close kin to rev-vdW-DF2, so their agreement shows little. RPBE has no dispersion, and can leave a molecule unbound on those structures, which acts as a false barrier to its landing, so its kinetics means little for bulky precursors.", "network": "The steps were listed by rule: the loss of each ligand, the scissions of small fragments, chosen transfers of H and of ligands, and the ways to volatile products. A step outside that list may be faster. A metal complex or silane that any of our cycles doses is taken only in the pose in which it lands, even where a step makes it on the face. Some have a form that is lower by 0.2 to about 2 eV, so such a step can be far too slow. A larger ligand breaks down only by the one or two routes that a rough search with the learned potential PET-MAD found easiest, and takes H in one order. That choice matters: for one Ru precursor, adding other cycles' carbon fragments cut the growth 7 to 600 times, and the precursor's own deposition thousands of times.", "rates": "Harmonic transition-state theory, on the adsorbates' own modes less a saddle's lowest, with those under 50 cm⁻¹ raised to that, and ideal gases with their full entropy. There's no tunnelling, and equivalent paths count once. Diffusion and a molecule's landing in its adsorbed state are assumed to have no barrier. An atom joins or leaves a solid, with no barrier, as a bare adatom. On a flat face a lone one usually lies well above the solid, so the last ligand may leave more easily at a real step or island. A metal atom can also do so with one of the face's O, as at a kink, and in a further run with one halogen. Either can give etching, which may or may not be real. Where DFT's layers of a compound film's own elements, or of Al or Zn, gather into islands, atoms also pass straight between those and the solids, which can speed etching as well as growth, though a step's values are a lone adatom's. Other atoms first have to leave theirs.", "simulation": "Our own mean-field rate equations, with 15 sites a nm² and nothing fitted to measurements, ran from the clean face for up to 100 cycles. Residues can go on building up for thousands, so even a growth that isn't marked as still changing may later fall, or stop. By-products never return, one with a metal, Si or B but no C or H leaves no faster than its vapour pressure in that functional allows (where it isn't also a reactant, and the calculated solids and 100 Pa of O2 can make it up; RPBE's is often many powers of ten above the others', and can give false etching), and the face keeps its structure. In a cycle, residues stay on top and block the face, and a solid that their chemical potentials favour is only noted. The precursor was also run by itself, on the steps that all its cycles on this face share, and once more with its metal's carbides, nitrides, oxides and phosphides free to grow and one atomic layer of the film within reach. Any carbon of its own can also become graphite, with no barrier, in a third such run, and in no other. In those three its own O, and its N except on a nitride, are crowded as its other fragments are. No other solid has a surface of its own, so the model can miss the growth of an oxide that ends a real window. The cycles ended sooner only where they repeated exactly, or were very slow to integrate. Any others are marked as still changing if their deposit varied by over 5% plus 0.005 atoms a nm² in the last 30, unless they swing. A swing's mean can depend on the time steps. The metal and each calculated compound of the film's two elements can grow, with no barrier to nucleation or to mixing, though a bare metal atom reaches a compound only through its pure solid, and one atomic layer of the earlier film can react in each cycle, or in the whole of a reactant's run by itself. Many windows rest on that depth. Si or B that nothing takes up stays adsorbed, so its dose limits itself by assumption. Bare foreign adatoms that are under 1e-20 a site name no solid, unless the face also holds islands of them, or bare carbon chains.", "crowding": "A fragment's binding weakens as in DFT's layers of it, or of one with the same two or more atoms other than H, and steeply beyond the densest, which a small cell can make too sharp for a large ligand. Any other, and NH3, is raised by the layer's spreading pressure times its van der Waals footprint, and if it's volatile by at most its binding. Any attraction in DFT's layers is left out, unless single atoms gather into islands. A gas with a calculated vapour pressure counts as volatile above 1e-4 Pa, a sharp switch that can itself start or stop the growth. Only this cycle's own layers lend their curves, so another cycle on this face may crowd the same fragment differently. A molecule that may lie on top of the layer takes almost no room, so one that evaporates slowly can pile up past a layer. A metal complex's saddle is raised as its reactants are, and any other by the mean of its two sides. There are no hydrogen bonds between unlike species, so NH3 and H2O are hindered too much. In 5678 of our rev-vdW-DF2 calculations of a fragment or a saddle in a layer of another, made after this rule was chosen, the mean rise was 0.52 eV, and 0.80 eV by this rule, whose mean error was 0.50 eV (77% of the rises' mean size). 40% of those layers were of O, CO, Cl or F, and 75% on pure metals. A full layer can jam, since a step's products need their whole size in it, which can give a false lack of growth. Growth can be very sensitive to those sizes: making one residue 7% smaller cut one cycle's a hundredfold, and giving fragments that differ only in H their own sizes, in place of one, moved some onsets by over 200 K, in several functionals alike. The model also assumes that H crowds only H, that bare metal atoms crowd only each other, that a co-reactant's own O, N, halogen, Si, B, Al or Zn species crowd only each other (but for O beside a halide or oxide precursor), and that all the rest crowd each other. In DFT's layers those groups do crowd each other. The assumption stands in for a real layer's defects and for reactions on top of it, so the groups' amounts can add up to more than a real face holds. One further run has a single group. Where a layer was calculated in two cells, and its lone fragment binds more strongly in the wider one than in the narrower, that gain is left out, as is any smaller repulsion."}, "checks_against_measurements": ["This model missed our pass mark against published processes (70% of each outcome right, and temperatures within 50 K, better than guessing their median and 75% in order). So did an earlier version, whose cases guided its changes. It ran at its own doses, on flat faces, and is fitted to no case, but wasn't built blind to any. Growth counted, self-limited or not, at any temperature that the paper tried, unless one foreign solid stayed favoured. The figures are rev-vdW-DF2's. Its new cases are too few for a pass. Of 6 processes that grew the metal, it grew it in 3, but all of those are just old cases with one more dose. In 6 that grew an oxide or a nitride, it grew no metal, but nothing else either. For 7 precursors, its temperatures of decomposition were a mean 219 K from the published ones (42% of the absolute temperature; +162 K with its sign), or 120 K (23%; +40 K) if their carbon can become graphite, against 85 K for guessing their median. Many of the published ones are only upper bounds, and one is disputed. On the old cases, which are no test of the changes, it grew the metal in 19 of the 24 that did (RPBE in 4, and rev-vdW-DF2 in 2 if every adsorbate crowds every other), and wrongly in 3 of the 11 that didn't. It was off by 78 K (16%; +58 K) in 18 lowest reported temperatures of growth, against 47 K for guessing, and by 267 K (50%; +255 K) in 8 of decomposition, or 126 K (24%; +37 K) with graphite, against 86 K. Temperatures outside 50 to 650 °C count as those ends, and without graphite 9 of the 15 precursors didn't decompose below 650 °C. Most of the processes that grew the metal burn the ligands of Ru, Rh or Ir, and none confirms the model's growth from a chloride, or of a silicide or an aluminide.", "The model also missed our pass mark on published processes for Co, Cu, Ni, Pt, W and four nitrides, with no silicide or aluminide among them. They were listed beforehand, but the model was then changed after runs on closely related cycles, and a few weren't calculated. In rev-vdW-DF2 it grew the metal in 13 of 15 that did (7 if every adsorbate crowds every other, and 4 in RPBE), though two of those were only a Cu precursor's own decomposition. The count stayed at 13 until more of nitrogen's steps were added, which made it 14, but that came after these results had been seen, so the gain is no test. It grew the metal in just 2 of 12 more that had been set aside as poorer tests. It grew a conducting nitride in 2 of 10 that did, and only from 450 °C. Of 28 that gave an oxide, another nitride or nothing, it wrongly grew the conductor in 11 (4 with that crowding), and nothing in 14. With O₂ or O₃ as the only co-reactant, all 12 processes of Co, Cu, Ni and W really gave oxides, but it gave the metal in 7. It was off by a mean 122 K (23% of the absolute temperature; +89 K with its sign) in 11 lowest reported temperatures of growth, most of all on the nitrides, against 79 K for guessing their median. In 11 temperatures of decomposition, many only bounds and none on Cu or Ni, it was off by 264 K (51%; +264 K), or 135 K (26%; +84 K) with graphite, against 66 K. Those figures count as 650 °C the 2 that didn't grow below that, and the 7 that didn't decompose (1 with graphite).", "Against the tabulated enthalpies of 26 whole reactions of 12 precursors (halides, carbonyls and RuO₄), for each molecule of precursor, the mean absolute error was 1.57 eV (47% of the mean size) in rev-vdW-DF2, 1.59 (47%) in r²SCAN+rVV10, 1.94 (57%) in optB88-vdW and 1.76 (52%) in RPBE. Every one was too far uphill in every method, so the methods' spread doesn't show this error. VASP repeated three of them in all but RPBE, and was a further 0.05 to 0.36 eV uphill (2% to 13% of the error). In rev-vdW-DF2, 93 differences between them of over 0.3 eV (5.1 on average) were 15% off, and 95% had the right sign. So rev-vdW-DF2 missed our pass mark (0.5 eV and 15%). For 3 that burn two precursors' ligands, the mean absolute error was 5.53 eV (8.9% of the mean size) in rev-vdW-DF2, 4.46 (7.1%) in r²SCAN+rVV10, 5.67 (9.1%) in optB88-vdW and 4.88 (7.8%) in RPBE. So rev-vdW-DF2 missed our pass mark (the same).", "Against 15 barriers of small molecules on Ru, Rh, Ir and NiAl, derived from measurements (three are those of functionals that match molecular beams, one of them RPBE), the mean absolute error was 0.41 eV (46% of the mean size) in rev-vdW-DF2, 0.50 (55%) in r²SCAN+rVV10, 0.35 (39%) in optB88-vdW and 0.16 (18%) in RPBE. On average rev-vdW-DF2 put the 7 from the gas 0.56 eV (77%) too low, the 5 splittings on the surface 0.29 eV (31%) too low and the 3 recombinations 0.28 eV (22%) too high. In rev-vdW-DF2, 29 differences between them of over 0.2 eV (0.87 on average) were 58% off, and 86% had the right sign. So rev-vdW-DF2 missed our pass mark (0.2 eV and 25%, with differences under 50% off and 85% right in sign). RPBE met it. Trends between faces are barely tested. No measured case had a halogen, a precursor or a large ligand, or was on Mo or a silicide.", "Against 9 binding energies of H, O and small molecules on Ru, Rh and Ir, derived from measurements, the mean absolute error was 0.33 eV (29% of the mean size) in rev-vdW-DF2, 0.49 (43%) in r²SCAN+rVV10, 0.33 (29%) in optB88-vdW and 0.29 (25%) in RPBE. In rev-vdW-DF2, all of them were too strong. RPBE's error is mostly that of NH₃ and two alkanes, which it binds too weakly or not at all. So rev-vdW-DF2 missed our pass mark (0.2 eV and 25%, with differences under 50% off and 85% right in sign). Trends between faces are barely tested. No measured case had a halogen, a precursor or a large ligand, or was on Mo or a compound."], "this_network": {"fragments": 57, "steps": {"with a saddle": 85, "with no saddle on their lowest proposed path": 2, "with an estimated top": 3}, "layers": 16}, "how_steps_are_given": "All are for the bare face, and count from reactants that lie apart, so crowding changes them. A rate is the constant times each reactant's coverage, and a landing's is for one site at its dose's pressure. The lists of fastest steps rank only scissions, chosen transfers and desorption, and not additions or most other reverse steps, which may be faster.", "cycle": {"simulation": "rev-vdW-DF2's at 200 °C", "outcome": "unlimited growth, off the film's composition, with solid C favoured; the precursor by itself deposits more if its residues can form MoC", "its last cycle's balance for each Mo atom, to two figures, without traces but with side reactions, which an endless supply of gas can make huge": "Mo(N(CH3)2)4(g) + 2 SiH4(g) → MoSi2(s) + 3.8 CH3NCH2(g) + 0.095 C2H2(g) + 0.24 HCN(g) + 6.3 H2(g)", "route": "One closed route along that cycle's net flows, for one unit of MoSi2. Others run beside it, so its net reaction needn't be the balance.", "net": {"reaction": "Mo(N(CH3)2)4(g) + 2 SiH4(g) → MoSi2(s) + 4 CH3NCH2(g) + 6 H2(g)", "electronic energy, and free energy at 200, 300 and 400 °C with each gas at 1 bar, in eV": {"rev-vdW-DF2": [1.41, -3.76, -4.67, -5.6], "r²SCAN+rVV10": [1.88, -3.29, -4.2, -5.13], "optB88-vdW": [1.99, -3.18, -4.1, -5.02], "RPBE": [0.94, -4.23, -5.14, -6.07]}, "by_other_methods": {"about": "Enthalpy at 298 K, partly from measurement. The gases and the solid's free atoms are in each method, in Gaussians, with rev-vdW-DF2's vibrations. It has no spin–orbit coupling, whose lowering of a heavy atom would put deposition further downhill. No rate or simulation uses it. Against the tabulated enthalpies of 12 reductions of gaseous halides and oxides by H₂, the mean absolute error was 0.46 eV (20% of the mean size) in ωB97M-V, 0.55 (23%) in ωB97M(2) and 0.35 (15%) in CCSD(T). So ωB97M-V missed our pass mark (0.5 eV and 15%). On the 26 reactions by which the slabs' methods were checked, the mean absolute error was 0.72 eV (21% of the mean size) in ωB97M-V, 0.85 (25%) in ωB97M(2) and 0.32 (9.4%) in CCSD(T). On the 3 that burn ligands, the mean absolute error was 1.68 eV (2.7% of the mean size) in ωB97M-V, 1.68 (2.7%) in ωB97M(2) and 0.32 (2.1%) in CCSD(T) (on the 1 that gave a value). No scored case had Rh or Ir.", "enthalpy_at_25_°C_eV": {"CCSD(T)": -0.03, "ωB97M-V": 0.16, "ωB97M(2)": 0.54}}}, "doses": [{"dose": "Mo(N(CH3)2)4", "sum": "Mo(N(CH3)2)4(g) + 2 Si* → MoSi2(s) + 4 CH3NCH2(g) + 2 H2(g)", "steps": [{"step": "Mo(N(CH3)2)4(g) → Mo(N(CH3)2)4*", "rev-vdW-DF2": [-2.48, 0.0, 3.7, 3.6, 3.6], "r²SCAN+rVV10": [-2.72, 0.0, 3.7, 3.6, 3.6], "optB88-vdW": [-2.58, 0.0, 3.7, 3.6, 3.6], "RPBE": [0.01, 0.01, -6.3, -6.0, -5.7]}, {"step": "Mo(N(CH3)2)4* → Mo(N(CH3)2)3* + N(CH3)2*", "note": "Its lowest proposed path had no saddle. Any further barrier is the height of a pose on that path over the lowest one.", "rev-vdW-DF2": [-1.63, 9.1, 9.6, 9.9], "r²SCAN+rVV10": [-1.6, 0.05, 11.4, 11.5, 11.6], "optB88-vdW": [-1.4, 0.32, 8.6, 9.2, 9.6], "RPBE": [-0.83, 0.44, 7.3, 8.1, 8.7], "log10_prefactor": 12.0}, {"step": "Mo(N(CH3)2)3* → Mo(N(CH3)2)2* + N(CH3)2*", "rev-vdW-DF2": [-1.16, 0.05, 11.4, 11.6, 11.7], "r²SCAN+rVV10": [-1.22, 0.02, 11.8, 11.9, 12.0], "optB88-vdW": [-1.21, 0.0, 12.0, 12.1, 12.1], "RPBE": [-1.48, 0.0, 13.0, 13.1, 13.1], "bonds_at_the_saddle": "Mo–N 2.68 Å", "log10_prefactor": 12.1}, {"step": "Mo(N(CH3)2)2* → Mo(CH3NCH2)(N(CH3)2)* + H*", "times": "4", "rev-vdW-DF2": [-0.5, 0.58, 7.9, 8.8, 9.4], "r²SCAN+rVV10": [-0.48, 0.65, 7.2, 8.2, 8.9], "optB88-vdW": [-0.49, 0.64, 7.3, 8.3, 9.0], "RPBE": [-0.46, 0.64, 7.3, 8.3, 9.0], "bonds_at_the_saddle": "C–H 1.59 Å", "log10_prefactor": 13.9}, {"step": "Mo(CH3NCH2)(N(CH3)2)* → Mo(N(CH3)2)* + CH3NCH2*", "times": "4", "rev-vdW-DF2": [-0.23, 2.5, 4.4, 5.7], "r²SCAN+rVV10": [-0.32, 1.04, 2.2, 4.1, 5.5], "optB88-vdW": [-0.23, 1.03, 2.3, 4.2, 5.6], "RPBE": [-0.38, 0.97, 2.9, 4.8, 6.0], "bonds_at_the_saddle": "Mo–N 2.66 Å", "log10_prefactor": 13.3}, {"step": "Mo(N(CH3)2)* → Mo* + N(CH3)2*", "rev-vdW-DF2": [0.37, 1.36, -2.0, 0.5, 2.2], "r²SCAN+rVV10": [0.41, 1.45, -3.0, -0.3, 1.6], "optB88-vdW": [0.38, 1.36, -2.1, 0.5, 2.2], "RPBE": [0.8, 1.55, -4.0, -1.2, 0.8], "bonds_at_the_saddle": "Mo–N 3.36 Å", "log10_prefactor": 12.5}, {"step": "Mo(N(CH3)2)* + N(CH3)2* → Mo(N(CH3)2)2*", "times": "3", "rev-vdW-DF2": [0.45, 0.98, 2.9, 4.7, 6.0], "r²SCAN+rVV10": [0.46, 1.01, 2.6, 4.5, 5.8], "optB88-vdW": [0.49, 0.96, 3.2, 5.0, 6.2], "RPBE": [0.73, 0.85, 4.4, 5.9, 7.0], "bonds_at_the_saddle": "Mo–N 3.44 Å", "log10_prefactor": 13.4}, {"step": "CH3NCH2* → CH3NCH2(g)", "times": "4", "rev-vdW-DF2": [2.3, 2.3, -5.1, -1.0, 1.9], "r²SCAN+rVV10": [2.45, 2.45, -6.7, -2.4, 0.7], "optB88-vdW": [2.28, 2.28, -4.9, -0.9, 2.0], "RPBE": [1.19, 1.19, 6.8, 8.8, 10.2], "log10_prefactor": 19.2}, {"step": "2 H* → H2*", "times": "2", "note": "Its top is the highest of several saddles.", "rev-vdW-DF2": [1.01, 1.18, 2.1, 4.3, 6.0], "r²SCAN+rVV10": [1.17, 1.29, 0.9, 3.4, 5.2], "optB88-vdW": [0.96, 1.14, 2.5, 4.7, 6.3], "RPBE": [0.86, 1.11, 2.8, 5.0, 6.5], "bonds_at_the_saddle": "H–H 0.76 Å", "log10_prefactor": 14.8}, {"step": "H2* → H2(g)", "times": "2", "rev-vdW-DF2": [0.06, 0.06, 11.4, 11.4, 11.3], "r²SCAN+rVV10": [0.05, 0.05, 11.5, 11.4, 11.4], "optB88-vdW": [0.07, 0.07, 11.3, 11.2, 11.2], "RPBE": [-0.01, 0.0, 12.2, 12.0, 11.8], "log10_prefactor": 11.9}, {"step": "Mo* → Mo(s)", "reaction_energy_eV": {"rev-vdW-DF2": -1.62, "r²SCAN+rVV10": -1.6, "optB88-vdW": -1.6, "RPBE": -1.41}}, {"step": "1/2 Mo(s) + Si* → 1/2 MoSi2(s)", "times": "2", "reaction_energy_eV": {"rev-vdW-DF2": -0.9, "r²SCAN+rVV10": -0.98, "optB88-vdW": -0.83, "RPBE": -0.88}}]}, {"dose": "SiH4", "sum": "2 SiH4(g) → 4 H2(g) + 2 Si*", "steps": [{"step": "SiH4(g) → SiH4*", "times": "2", "rev-vdW-DF2": [-1.12, 0.0, 5.2, 5.1, 5.1], "r²SCAN+rVV10": [-1.26, 0.0, 5.2, 5.1, 5.1], "optB88-vdW": [-1.0, 0.0, 5.2, 5.1, 5.1], "RPBE": [-0.52, 0.0, 5.2, 5.1, 5.1]}, {"step": "SiH4* → SiH3* + H*, with no saddle by assumption", "times": "2", "note": "Many starts of SiH4* fell apart as they relaxed on the learned potential PET-MAD, so the simulation lets it split and rejoin with no saddle, beside any path that has one. DFT didn't test that.", "reaction_energy_eV": {"rev-vdW-DF2": -0.72, "r²SCAN+rVV10": -0.73, "optB88-vdW": -0.76, "RPBE": -0.71}}, {"step": "SiH3* → SiH2* + H*", "times": "2", "rev-vdW-DF2": [0.0, 0.61, 6.9, 7.9, 8.7], "r²SCAN+rVV10": [0.0, 0.59, 7.1, 8.1, 8.8], "optB88-vdW": [0.0, 0.64, 6.5, 7.6, 8.4], "RPBE": [0.01, 0.56, 7.4, 8.3, 9.0], "bonds_at_the_saddle": "Si–H 1.83 Å", "log10_prefactor": 13.3}, {"step": "SiH2* → SiH* + H*", "times": "2", "rev-vdW-DF2": [-0.3, 0.32, 9.5, 10.0, 10.4], "r²SCAN+rVV10": [-0.38, 0.19, 10.9, 11.2, 11.4], "optB88-vdW": [-0.24, 0.39, 8.8, 9.4, 9.9], "RPBE": [-0.25, 0.24, 10.3, 10.7, 10.9], "bonds_at_the_saddle": "Si–H 1.88 Å", "log10_prefactor": 12.8}, {"step": "SiH* → Si* + H*", "times": "2", "rev-vdW-DF2": [0.0, 0.35, 9.8, 10.4, 10.8], "r²SCAN+rVV10": [0.0, 0.4, 9.2, 9.9, 10.4], "optB88-vdW": [0.08, 0.36, 9.7, 10.3, 10.7], "RPBE": [-0.04, 0.26, 10.7, 11.2, 11.5], "bonds_at_the_saddle": "Si–H 2.01 Å", "log10_prefactor": 13.5}, {"step": "2 H* → H2*", "times": "4", "values": "as above"}, {"step": "H2* → H2(g)", "times": "4", "values": "as above"}]}]}, "competing_reactions": {"fastest_steps_of_each_reactant_and_ligand": {"Mo(N(CH3)2)4*": [{"step": "Mo(N(CH3)2)4* → Mo(N(CH3)2)3* + N(CH3)2*", "values": "as above"}, {"step": "Mo(N(CH3)2)4* → Mo(CH3NCH2)(N(CH3)2)3* + H*", "rev-vdW-DF2": [-0.48, 0.99, 4.1, 5.7, 6.8], "r²SCAN+rVV10": [-0.49, 1.07, 3.3, 5.0, 6.2], "optB88-vdW": [-0.29, 1.05, 3.5, 5.2, 6.4], "RPBE": [0.35, 1.17, 2.2, 4.1, 5.5], "bonds_at_the_saddle": "C–H 1.61 Å", "log10_prefactor": 14.4}, {"step": "Mo(N(CH3)2)4* → Mo(N(CH3)2)4(g)", "rev-vdW-DF2": [2.48, 2.48, -3.5, 0.8, 3.9], "r²SCAN+rVV10": [2.72, 2.72, -6.1, -1.3, 2.0], "optB88-vdW": [2.58, 2.58, -4.6, -0.1, 3.1], "RPBE": [-0.01, 0.0, 13.0, 13.1, 13.1], "log10_prefactor": 22.6}], "SiH4*": [{"step": "SiH4* → SiH3* + H*, with no saddle by assumption", "values": "as above"}, {"step": "SiH4* → SiH3* + H*", "note": "Its top isn't a converged saddle, but is held where a learned potential's was.", "rev-vdW-DF2": [-0.72, 0.2, 10.9, 11.3, 11.6], "r²SCAN+rVV10": [-0.73, 0.23, 10.6, 11.1, 11.4], "optB88-vdW": [-0.76, 0.16, 11.4, 11.7, 11.9], "RPBE": [-0.71, 0.22, 10.7, 11.1, 11.4], "log10_prefactor": 13.1}, {"step": "SiH4* → SiH4(g)", "rev-vdW-DF2": [1.12, 1.12, 4.3, 6.3, 7.6], "r²SCAN+rVV10": [1.26, 1.26, 2.8, 5.1, 6.6], "optB88-vdW": [1.0, 1.0, 5.6, 7.3, 8.5], "RPBE": [0.52, 0.52, 10.7, 11.6, 12.2], "log10_prefactor": 16.1}], "N(CH3)2*": [{"step": "N(CH3)2* → CH3NCH2* + H*", "rev-vdW-DF2": [-0.28, 1.46, -1.0, 1.5, 3.2], "r²SCAN+rVV10": [-0.34, 1.46, -1.1, 1.4, 3.2], "optB88-vdW": [-0.23, 1.58, -2.3, 0.4, 2.3], "RPBE": [-0.11, 1.4, -0.4, 2.0, 3.7], "bonds_at_the_saddle": "C–H 1.42 Å", "log10_prefactor": 14.3}]}, "the_precursor_alone": {"gases_given_off_less_taken_up_per_nm2": {"CH3NCH2(g)": 460, "H2(g)": 320, "Mo(N(CH3)2)4(g)": -130, "HCN(g)": 42, "C2H2(g)": 18, "C2H4(g)": 0.43}, "left_on_each_nm2": {"CHC*": 2.0, "CH*": 0.15, "C*": 0.15, "CN*": 0.14, "C2*": 0.11}, "one_of_its_routes": "Mo(N(CH3)2)4(g) → Mo(s) + 4 CH3NCH2(g) + 2 H2(g)", "steps": [{"step": "Mo(N(CH3)2)4(g) → Mo(N(CH3)2)4*", "values": "as above"}, {"step": "Mo(N(CH3)2)4* → Mo(N(CH3)2)3* + N(CH3)2*", "values": "as above"}, {"step": "Mo(N(CH3)2)3* → Mo(N(CH3)2)2* + N(CH3)2*", "values": "as above"}, {"step": "Mo(N(CH3)2)2* → Mo(CH3NCH2)(N(CH3)2)* + H*", "times": "4", "values": "as above"}, {"step": "Mo(CH3NCH2)(N(CH3)2)* → Mo(N(CH3)2)* + CH3NCH2*", "times": "4", "values": "as above"}, {"step": "Mo(N(CH3)2)* → Mo* + N(CH3)2*", "values": "as above"}, {"step": "Mo(N(CH3)2)* + N(CH3)2* → Mo(N(CH3)2)2*", "times": "3", "values": "as above"}, {"step": "CH3NCH2* → CH3NCH2(g)", "times": "4", "values": "as above"}, {"step": "2 H* → H2*", "times": "2", "values": "as above"}, {"step": "H2* → H2(g)", "times": "2", "values": "as above"}, {"step": "Mo* → Mo(s)", "values": "as above"}]}, "by_thermodynamics": {"Mo(N(CH3)2)4": {"reaction": "11/7 Mo5Si3(s) + Mo(N(CH3)2)4(g) → 6/7 MoSi2(s) + Si3N4(s) + 8 MoC(s) + 12 H2(g)", "electronic energy, and free energy at 200, 300 and 400 °C with each gas at 1 bar, in eV": {"rev-vdW-DF2": [-5.93, -13.85, -14.94, -16.07], "r²SCAN+rVV10": [-5.42, -13.34, -14.43, -15.56], "optB88-vdW": [-6.25, -14.17, -15.27, -16.4], "RPBE": [-1.61, -9.53, -10.62, -11.75]}}, "SiH4": {"reaction": "1/7 Mo5Si3(s) + SiH4(g) → 5/7 MoSi2(s) + 2 H2(g)", "electronic energy, and free energy at 200, 300 and 400 °C with each gas at 1 bar, in eV": {"rev-vdW-DF2": [-0.77, -1.26, -1.35, -1.44], "r²SCAN+rVV10": [-0.77, -1.25, -1.34, -1.44], "optB88-vdW": [-0.55, -1.04, -1.13, -1.22], "RPBE": [-0.56, -1.04, -1.13, -1.23]}}}, "decomposition_in_the_gas": {"method": "Single points in Gaussian bases in our DFT code, on PBE0-D3(BJ) structures, for the single steps that a search with the learned potential OrbMol-v2 found likeliest. Saddles have transition-state theory's rates, and bonds that break without one a ceiling, from rejoining at every collision. Surfaces, chains and routes of several steps aren't counted, and can be far faster. Against 5 measured rates of silanes' and aluminium alkyls' eliminations at high pressure, the rates were off by a mean factor of 18.1 in ωB97M-V, 19.8 in PBE0-D3(BJ) and 86.0 in r²SCAN-D4. So ωB97M-V missed our pass mark (tenfold, with differences under 50% off and 85% right in sign). No transition metal's rate was checked, nor the slowing at low pressure. These rates aren't in the simulation.", "Mo(N(CH3)2)4": {"fastest_at_400_°C": "Mo(N(CH3)2)4 → Mo(N(CH3)2)3(CH3N) + CH3", "log10 of a ceiling on the calculated channels' forward rate per second at 200, 300 and 400 °C": {"ωB97M-V": [-1.0, 2.5, 5.1], "PBE0-D3(BJ)": [0.7, 4.1, 6.2], "r²SCAN-D4": [4.8, 6.6, 6.8], "ωB97M(2)": [0.7, 4.1, 6.2]}}, "SiH4": {"fastest_at_400_°C": "SiH4 → SiH2 + H2", "doubts": ["This molecule is one of the check's. At 837 °C and high pressure, ωB97M-V's rate for single molecules is 7.4 times too slow."], "log10 of the calculated channels' forward rate per second at 200, 300 and 400 °C": {"ωB97M-V": [-13.9, -9.4, -6.3], "PBE0-D3(BJ)": [-14.8, -10.2, -6.9], "r²SCAN-D4": [-15.2, -10.5, -7.2], "ωB97M(2)": [-14.9, -10.2, -7.0], "CCSD(T)": [-14.4, -9.8, -6.7]}}}}, "simulated_growth": {"about": "Simulated every 25 °C. Growth is the metal's atoms a nm² in the last cycle, and counts from 0.15. That deposit may then still be changing, by tenfold or more. What one reactant deposits otherwise is named at about that share, and etching is a net loss of the metal. Such rates assume an endless supply of gas. Self-limited growth needn't be saturated, since the cycle may clear the residues that stop a reactant by itself. A window is where growth is self-limited, the metal's share of the deposit is within 9 at.% of the film's, the precursor doesn't go on depositing with its residues, and no foreign solid is named. One is named only if it's favoured at the end of every dose (in unlimited growth, of the precursor's), among the elements and the incomplete set of compounds, nearly all binary, that were calculated. The face also has to hold over one atom a nm² of each of its foreign elements, even if only in whole ligands, so a solid may be favoured within a window too. Of several, the one that gains most for each of its atoms is named, though another may be more stable. All four functionals put every checked deposition from a halide, a carbonyl or RuO4 too far uphill, by about half of its enthalpy's mean size, so a lack of growth, or etching, may be false even where they agree.", "doubt": "Any metal from the precursor by itself grows at this compound face's rates, though it would soon cover the face, so such growth may be false. The precursor's carbon has no sink in the model's main runs, so any that stays shuts the face, and limits the growth by assumption. A lack of deposition by the precursor alone, or a window's upper end, is therefore no sign that it's stable.", "rev-vdW-DF2": {"Mo in a cycle": [0, 0.016, 0.26, 1.0, 11, 46, 130], "Si in a cycle": [0, 0.031, 0.51, 2.0, 21, 92, 250], "Mo from the precursor alone, with no sink for its carbon": [0, 0.005, 0.17, 0.97, 9.0, 44, 120], "the same if its residues can form solids": [0, 0.005, 0.21, 1.9, 19, 110, 470], "Mo from the precursor alone, if its residues can form solids, and its carbon graphite, with no barrier": [0, 0.005, 0.21, 1.9, 19, 110, 480], "C left in broken ligands by its first dose": [5.7, 0.22, 0.87, 3.6, 4.6, 4.7, 4.7], "at_175_°C_where_the_cycles_give_no_growth": {"left_on_each_nm2": {"Si*": 18, "Mo(N(CH3)2)*": 3.3, "CH*": 0.69, "Mo(CH3NCH2)*": 0.19}, "most_limiting_step": "Mo(N(CH3)2)* → Mo* + N(CH3)2*, in the dose and purge of SiH4. Its barrier on the bare face is 1.36 eV. Made ten times faster both ways, it raises the growth a few cycles later from 0.1 to 0.31, the most of 14 tried that pile up no residue. It makes a bare adatom, which real growth may not need."}}, "r²SCAN+rVV10": {"°C": [100, 150, 200, 250, 300, 350, 400], "Mo in a cycle": [0, 0, 0.088, 0.38, 1.6, 29, 170], "Si in a cycle": [0, 0, 0.18, 0.77, 3.1, 58, 340], "Mo from the precursor alone, with no sink for its carbon": [0, 0, 0.032, 0.39, 1.6, 24, 170], "the same if its residues can form solids": [0, 0, 0.032, 0.67, 6.2, 46, 290], "Mo from the precursor alone, if its residues can form solids, and its carbon graphite, with no barrier": [0, 0, 0.032, 0.67, 6.2, 46, 290], "still_changing_in_the_last_cycle": "275 °C", "C left in broken ligands by its first dose": [3.7, 0.17, 0.078, 0.92, 4.3, 4.5, 4.5], "at_200_°C_where_the_cycles_give_no_growth": {"left_on_each_nm2": {"Si*": 18, "Mo(N(CH3)2)*": 3.6, "CH*": 0.6, "H*": 0.13}, "most_limiting_step": "Mo(N(CH3)2)* → Mo* + N(CH3)2*, in the dose and purge of SiH4. Its barrier on the bare face is 1.45 eV. Made ten times faster both ways, it raises the growth a few cycles later from 0.088 to 0.51, the most of 15 tried that pile up no residue. It makes a bare adatom, which real growth may not need."}}, "optB88-vdW": {"°C": [100, 150, 200, 250, 300, 350, 400], "Mo in a cycle": [0, 0.015, 0.31, 0.57, 9.0, 58, 190], "Si in a cycle": [0, 0.03, 0.62, 1.1, 18, 120, 380], "Mo from the precursor alone, with no sink for its carbon": [0, 0, 0.18, 0.51, 6.7, 57, 190], "the same if its residues can form solids": [0, 0, 0.21, 0.58, 8.9, 80, 310], "Mo from the precursor alone, if its residues can form solids, and its carbon graphite, with no barrier": [0, 0, 0.21, 0.58, 8.9, 80, 310], "C left in broken ligands by its first dose": [4.8, 0.16, 0.62, 3.0, 4.2, 4.0, 3.7], "at_175_°C_where_the_cycles_give_no_growth": {"left_on_each_nm2": {"Si*": 18, "Mo(N(CH3)2)*": 3.5, "CH*": 0.34, "CN*": 0.19}, "most_limiting_step": "Mo(N(CH3)2)* → Mo* + N(CH3)2*, in the dose and purge of SiH4. Its barrier on the bare face is 1.36 eV. Made ten times faster both ways, it raises the growth a few cycles later from 0.11 to 0.44, the most of 13 tried that pile up no residue. It makes a bare adatom, which real growth may not need."}}, "RPBE": {"°C": [100, 150, 200, 250, 300, 350, 400], "Mo in a cycle": [0, 0, 0, 0, 0, 0, 0], "Si in a cycle": [0, 0, 0, 0, 0, 0, 0], "Mo from the precursor alone, with no sink for its carbon": [0, 0, 0, 0, 0, 0, 0], "Mo from the precursor alone, if its residues can form solids, and its carbon graphite, with no barrier": [0, 0, 0, 0, 0, 0, 0], "C left in broken ligands by its first dose": [0, 0, 0, 0, 0, 0, 0], "at_400_°C_where_the_cycles_give_no_growth": {"left_on_each_nm2": {"Si*": 18}}}, "rev-vdW-DF2, if every adsorbate crowds every other": {"50 to 75 °C": "no growth of Mo5Si3", "100 to 125 °C": "no growth of Mo5Si3, with solid SiC favoured", "150 °C": "no growth of Mo5Si3, with solid Si3N4 favoured", "175 to 225 °C": "no growth of Mo5Si3", "250 °C": "no growth of Mo5Si3; the precursor by itself deposits more if its residues can form Mo2N", "275 °C": "no growth of Mo5Si3, with solid Si3N4 favoured; the precursor by itself deposits more if its residues can form Mo2N", "300 °C": "no growth of Mo5Si3; the precursor by itself deposits more if its residues can form Mo2C", "325 to 450 °C": "no growth of Mo5Si3", "475 to 500 °C": "no growth of Mo5Si3; the precursor by itself deposits more if its residues can form Mo2C", "525 to 575 °C": "no growth of Mo5Si3; the precursor by itself deposits more if its residues can form MoC", "600 to 650 °C": "no growth of Mo5Si3"}}, "one_simulated_cycle": {"about": "Only the largest amounts are given.", "doses": [{"dose": "Mo(N(CH3)2)4", "gases_given_off_less_taken_up": {"CH3NCH2(g)": 0.85, "H2(g)": 0.34, "Mo(N(CH3)2)4(g)": -0.26, "C2H2(g)": 0.024, "HCN(g)": 0.019}, "left_after_its_purge": {"Si*": 18, "CH*": 3.0, "Mo(N(CH3)2)*": 1.4, "CN*": 0.25, "N*": 0.17, "Mo(CH3NCH2)*": 0.1}, "change_in_solids": {"MoSi2(s)": 0.091}}, {"dose": "SiH4", "gases_given_off_less_taken_up": {"H2(g)": 1.3, "SiH4(g)": -0.51, "CH3NCH2(g)": 0.11, "HCN(g)": 0.042, "C2H4(g)": 0.0057}, "left_after_its_purge": {"Si*": 18, "CH*": 3.0, "Mo(N(CH3)2)*": 1.0, "Mo(CH3NCH2)*": 0.29, "CN*": 0.26, "N*": 0.17}, "change_in_solids": {"MoSi2(s)": 0.16}}]}, "simulated_window_up_to_400_°C": {"rev-vdW-DF2": "none", "r²SCAN+rVV10": "none", "optB88-vdW": "none", "RPBE": "none", "agreement": "No functional has one.", "rev-vdW-DF2, if every adsorbate crowds every other": "none"}}